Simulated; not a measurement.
{"formula": "La5Rh2Ag2", "space_group": "Cmce", "property": "plasma frequency and Fermi velocity", "method": {"name": "r²SCAN", "program": "The DFT code and BoltzTraP2 26.3.1", "known_error": "In our tests on 28 metals, its plasma frequencies missed the measured ones by 13% in the median and were mostly too high, most of all in the magnets Fe and FeSn, at 1.7 and 2.6 times the measured."}, "notes": ["BoltzTraP2 interpolated the bands from 1352 irreducible k-points. The sums over the Fermi surface are at 300 K, without spin–orbit coupling. The plasma frequency is Drude's, unscreened. All electrons are taken to have one mean free path λ, which isn't calculated. Correlations that make electrons heavier are left out."], "structure": {"cell": {"a": 16.053, "b": 7.812, "c": 7.94}, "sites": [["La", "4a", 0, 0, 0], ["La", "16g", 0.125, 0.172, 0.3277], ["Rh", "8f", 0, 0.1371, 0.6338], ["Ag", "8d", 0.2135, 0, 0]], "relaxed_in": "r²SCAN", "starting_structure": "a calculated one from the Alexandria database"}, "values": {"plasma_frequency_eV": 2.3, "rms_fermi_velocity_1e5_m_per_s": 2.23, "resistivity_times_mean_free_path_1e-16_ohm_m2": 23.4, "lowest_plasma_frequency_eV": 1.9, "highest_plasma_frequency_eV": 2.8, "resistivity_times_mean_free_path_along_best_axis_1e-16_ohm_m2": 17.5, "resistivity_times_mean_free_path_along_worst_axis_1e-16_ohm_m2": 29.5}, "ground_state": {"method": "r²SCAN", "program": "dft", "energy_above_hull_meV_per_atom": 48, "magnetic_order": "none"}, "notes_on_the_results": {"notes": ["The plasma frequency is 2.80 eV along c, 2.08 along b and 1.90 along a, with a root mean square of 2.30. On their own k-mesh, these sums have 1.12 states per eV and atom at the Fermi level.", "The resistivity times λ is 17.5 × 10⁻¹⁶ Ω m² along c, 26.9 along b and 29.5 along a, with a harmonic mean of 23.4."]}, "run_times": {"this_property": ["r²SCAN single point with band energies, 10 runs (18 atoms, 90 k-points): from 13 s (bands at 36 k-points) to 2.2 min (bands at 320 k-points) on 16 vCPUs, summing to 13 min.", "BoltzTraP2, band interpolation and Boltzmann transport, 5 runs (18 atoms, 11 bands): from 3 s (36 irreducible k-points) to 11 s (1,352 irreducible k-points) on 4 vCPUs (Intel Xeon), summing to 23 s.", "Together these used 3.4 vCPU-hours."]}}